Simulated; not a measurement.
{"formula": "Rb2ScInO4", "space_group": "P-3m1", "property": "electric field gradients and quadrupole couplings", "method": {"name": "r²SCAN", "program": "dft", "known_error": "In our tests on 74 crystals, 83 quadrupole couplings of various elements lay typically 10% from the measured ones, and within 25% four times in five, though small ones can be far off."}, "notes": ["The gradients are for atoms at rest. Vzz is the tensor's principal value of largest size. A coupling is the size of eQVzz/h, for the isotope's tabulated quadrupole moment Q (Stone, IAEA, INDC(NDS)-0833, 2021). A site's number counts its element's sites in the structure's order.", "Spin–orbit coupling is left out, which can move the gradients at and beside In. In our tests it moved some heavy elements' by next to nothing, and Bi's in Bi₂Se₃ by over half.", "The remaining notes are on the crystal's structure and ground state.", "The gap in r²SCAN is typically 20 to 30% too narrow, by our tests."], "values": {"sites": {"Rb": {"Vzz_1e21_V_per_m2": -16.0, "asymmetry": 0.0, "isotope": "87Rb", "quadrupole_coupling_size_MHz": 51.8, "highest_NQR_line_MHz": 25.9}, "Sc": {"Vzz_1e21_V_per_m2": 3.81, "asymmetry": 0.0, "isotope": "45Sc", "quadrupole_coupling_size_MHz": 20.3, "highest_NQR_line_MHz": 4.34}, "In": {"Vzz_1e21_V_per_m2": 5.76, "asymmetry": 0.0, "Vzz_axis": "along c", "isotope": "115In", "quadrupole_coupling_size_MHz": 107, "highest_NQR_line_MHz": 17.9}, "O1": {"Vzz_1e21_V_per_m2": -2.69, "asymmetry": 0.0, "isotope": "17O", "quadrupole_coupling_size_MHz": 1.66, "highest_NQR_line_MHz": 0.499}, "O2": {"Vzz_1e21_V_per_m2": -0.51, "asymmetry": 0.0, "isotope": "17O", "quadrupole_coupling_size_MHz": 0.313, "highest_NQR_line_MHz": 0.094}}}, "structure": {"cell": {"a": 3.295, "c": 12.802}, "sites": [["Rb", "2d", "1/3", "2/3", 0.2485], ["Sc", "1a", 0, 0, 0], ["In", "1b", 0, 0, 0.5], ["O", "2d", "1/3", "2/3", 0.5889], ["O", "2d", "1/3", "2/3", 0.9171]], "relaxed_in": "r²SCAN", "starting_structure": "a calculated one from the Open Quantum Materials Database"}, "ground_state": {"method": "r²SCAN", "program": "dft", "energy_above_hull_meV_per_atom": 4, "magnetic_order": "none"}, "notes_on_the_results": {"notes": ["By Löwdin's projections, In's p orbital along the axis of Vzz holds 0.44 electrons, and the two across it 0.41 each on average. These counts move charge from anions to cations, so they compare only between sites with like neighbours, and to about 0.03 electron. In our tests an imbalance of under 0.2 electron followed the gradient poorly."]}, "run_times": {"this_property": ["r²SCAN single point with electric field gradients (8 atoms, 363 k-points): 10 s on 4 vCPUs (Intel Xeon).", "r²SCAN single point (8 atoms, 363 k-points): 13 s on 4 vCPUs (Intel Xeon).", "Together these used 92 vCPU-seconds."]}}